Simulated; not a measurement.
{"formula": "PtS2", "space_group": "P-3m1", "property": "relaxed structure and ground state", "method": {"name": "LAK", "program": "VASP 6.6.1", "in_general": "The crystal is relaxed with density functional theory in VASP, a plane-wave PAW code, using LAK, a meta-GGA functional, with spin. DFT starts from a learned potential's guess (PET-MAD or PET-OMat) where that lies near the starting structure, and from the starting structure too where the guess goes far. A few collinear magnetic orders are tried wherever a moment survives, and the relaxation keeps the starting symmetry unless such an order lowers it. All this is at 0 K, for perfectly ordered crystals, without zero-point energy, spin–orbit coupling, a Hubbard U or long-range dispersion forces. VASP gives the energies, forces and stresses, and our own optimiser moves the atoms and the cell, with the stress corrected for the finite cutoff."}, "values": {"volume_Å3_per_atom": 20.77, "density_g_per_cm3": 6.91, "formation_energy_eV_per_atom": -0.431, "band_gap_eV": 1.33, "least_direct_gap_eV": 1.5, "magnetic_order": "none"}, "structure": {"cell": {"a": 3.581, "c": 5.613}, "sites": [["Pt", "1a", 0, 0, 0], ["S", "2d", "1/3", "2/3", 0.221]], "relaxed_in": "LAK", "starting_structure": "a measured one from the Crystallography Open Database", "before_relaxation": {"space_group": "P-3m1", "cell": {"a": 3.537, "c": 5.019}, "sites": [["Pt", "1a", 0, 0, 0], ["S", "2d", "1/3", "2/3", 0.25]]}}, "measured": ["Measured at an unlisted temperature: a = 3.537 Å and c = 5.019 Å (Zeitschrift für Physikalische Chemie, Abteilung B: Chemie der Elementarprozesse, Aufbau der Materie 2, 349, 1929; COD 1541044). Cells that old were often given in kX units, and so may be 0.2% too short. The relaxed volume is 14.6% larger. In the measured cell, the relaxed fractional coordinates put every atom within 0.15 Å of its measured place."], "notes_on_the_results": {"notes": ["Relaxed PtS₂: space group P-3m1, 3 atoms in the primitive cell, 20.77 Å³ per atom, 6.91 g/cm³", "Neighbours: Pt has 6 S at 2.41 Å [PtS₆ octahedron, angles 84 to 96°]. S has 3 Pt at 2.41 Å. The shortest Pt–Pt distance is 3.58 Å.", "The strongest bonds, judged by their lengths, form layers, and the shortest contact between those is S–S at 3.75 Å.", "Formation energy: −0.431 eV per atom, from fcc Pt (space group Fm-3m, ferromagnetic in LAK, unlike the real metal) and orthorhombic S₈ (space group Fddd).", "Magnetism: no moments survive from a start with parallel spins.", "Band gap (LAK): 1.33 eV, indirect, from a point near k = (0, 0.17, 0.18) to a point near k = (0.01, 0.26, 0.32). At their nearest, the two edges' k-points lie 0.25 Å⁻¹ apart. The least direct gap is 1.50 eV, at a point near k = (0, 0.25, 0.28). Here k is in the reciprocal axes of the conventional cell."]}, "run_times": {"this_calculation": ["VASP, LAK single point (3 atoms, 100 k-points, spin-polarised, light settings): 28 s on 4 vCPUs (AMD EPYC).", "The learned potential PET-OMat, finite-difference Hessian to precondition DFT's relaxation, 2 runs (3 atoms): 8 to 9 s each on 4 vCPUs (AMD EPYC).", "VASP, LAK relaxation, 2 runs (3 atoms): 79 s (100 k-points, 5 steps) and 1.9 min (450 k-points, 4 steps) on 4 vCPUs (AMD EPYC).", "VASP, LAK single point with band energies (3 atoms, 196 k-points, bands at 205 k-points): 95 s on 4 vCPUs (AMD EPYC).", "Together these used 22 vCPU-minutes."]}}